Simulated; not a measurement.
{"material": "amorphous Si₅₀Al₂₄B₁₇Mg₉ oxide", "family": "silicate glasses and oxynitrides", "design": {"base": "Si", "second": "Al", "second_percent": 24, "third": "B", "third_percent": 17, "fourth": "Mg", "fourth_percent": 9, "nitrogen": 0}, "nominal_atomic_percent": {"Al": 8.87, "B": 6.28, "Mg": 3.33, "O": 63.03, "Si": 18.48}, "method": "The learned potential PET-MAD-S 1.6 cooled 6 melts of about 101 atoms (starting temperature 4100 to 4500 K) at 110 to 120 K/ps, with its pressure corrected to DFT's, to 45% of their starting temperature, and then to 300 K in a few ps. r²SCAN+rVV10 then relaxed each glass's atoms and volume at 0 K. Springs kept the hot anions from pairing. So fast a quench leaves more disorder than a real glass has, and the composition may really crystallise or unmix. VASP then calculated the cells in r²SCAN+rVV10 at one k-point, without spin. A cell counts as relaxed if no force is over 0.15 eV/Å. A learned potential proposes how the ions follow a strain or a field, and directions in which it slides are pinned. That can leave one cell's modulus a fifth too high. The moduli are Voigt's averages, an upper bound. Neighbours are counted within 1.32 times the cation's usual distance to its three nearest anions, and their means are over the cations. The mean bond length averages each kind of bond's median. The formation energy is from the elements' crystals and molecules, whose runs had their own cutoff and k-meshes, with no correction. The electrons' responses are plain r²SCAN's. The spectrum is of independent electrons on a finer mesh, with the empty bands raised by HSE06's shift. Tauc's line is fitted where α is 30,000 to 200,000 per cm, and no gap is given where it ends well below the cells' lowest transitions. The index is at 633 nm, from ε∞ in a finite field, with that spectrum's dispersion.", "check_against_measurements": {"summary": "Against measurements on dense films and bulk glasses of oxides and oxynitrides, this method's mean error, and its root-mean-square error in a change, were: density 1% low and 5% (45 cases); Young's modulus 18% low and 21% (29 cases); index 1% high and 3% (34 cases); dielectric constant κ 3% low and 37% (76 cases); Tauc gap 13% low and 23% (31 cases, and 1 with no value). Over amorphous materials of all sorts, they were 1% high and 2% for 50 bond lengths, and 1% high and 13% for 53 coordination numbers. No formation energy or thermal conductivity was compared.", "properties": {"density": {"bar": "met", "least_change_taken_as_resolved": "12%"}, "Young's modulus": {"bar": "missed, with an error in a change of 21% (23% among films), against a bar of 11% and 64% for predicting no change", "least_change_taken_as_resolved": "26%"}, "refractive index": {"bar": "missed, with an error in a change of 4.1% among films, against a bar of 3.5% and 19% for predicting no change", "least_change_taken_as_resolved": "7%"}, "dielectric constant κ": {"bar": "missed, with an error in a change of 37% (45% among films), against a bar of 15% and 90% for predicting no change", "least_change_taken_as_resolved": "57%"}, "Tauc gap": {"bar": "missed, with an error in a change of 23%, against a bar of 9% and 39% for predicting no change", "least_change_taken_as_resolved": "26%"}, "mean bond length": {"bar": "missed, with an error in a change of 2.7% among films, against a bar of 2% and 22% for predicting no change", "least_change_taken_as_resolved": "4%"}, "mean coordination number": {"bar": "missed, with an error in a change of 13% (15% among films), against a bar of 10% and 69% for predicting no change", "least_change_taken_as_resolved": "17%"}}}, "density_g_per_cm3": {"mean": 2.499, "standard_error": 0.032, "cells": 6}, "youngs_modulus_gpa": {"mean": 83.627, "standard_error": 3.15, "cells": 5}, "refractive_index": {"mean": 1.534, "standard_error": 0.006, "cells": 4}, "static_dielectric_constant": {"mean": 5.344, "standard_error": 0.274, "cells": 4}, "tauc_gap_ev": {"mean": 6.609, "standard_error": 0.125, "cells": 4}, "mean_coordination": {"mean": 4.022, "standard_error": 0.028, "cells": 6}, "mean_bond_length_angstrom": {"mean": 1.68, "standard_error": 0.005, "cells": 6}, "formation_energy_ev_per_atom": {"mean": -2.932, "standard_error": 0.009, "cells": 6}, "reuss_lower_bound_on_youngs_modulus_gpa": 74.006, "neighbours": {"Al": {"O": {"number": 4.352, "median_distance_angstrom": 1.782}}, "B": {"O": {"number": 3.053, "median_distance_angstrom": 1.37}}, "Mg": {"O": {"number": 4.9, "median_distance_angstrom": 2.059}}, "O": {"Al": {"number": 0.615, "median_distance_angstrom": 1.782}, "B": {"number": 0.304, "median_distance_angstrom": 1.37}, "Mg": {"number": 0.257, "median_distance_angstrom": 2.059}, "Si": {"number": 1.183, "median_distance_angstrom": 1.625}}, "Si": {"O": {"number": 4.036, "median_distance_angstrom": 1.625}}}, "spectrum": {"note": "Near and below the gap it includes the defect states that so fast a quench leaves.", "photon_energy_ev": [5.6, 6.1, 6.6, 7.1, 7.6, 8.1, 8.6, 9.1, 9.6], "epsilon_2": [0.002, 0.013, 0.028, 0.063, 0.161, 0.277, 0.452, 0.682, 1.059]}, "notes_on_the_results": {"remarks": ["Cell 5 gave no elastic constants. They came out unstable, which this method's noise can cause.", "HSE06's highest filled and lowest empty levels at Γ, which may be a defect's, lie 5.68, 5.52, 5.64, 5.45 eV apart in the cells. It puts the six levels on each side of the gap 1.14 eV further apart, on average, than r²SCAN does.", "Tauc's line is fitted to the cells' mean r²SCAN spectrum of independent electrons, raised by that much, where α is 30,000 to 200,000 cm⁻¹. α first reaches 10,000 cm⁻¹ at 6.90 eV and 100,000 cm⁻¹ at 8.55 eV.", "The cells' own indices are 1.538, 1.549, 1.521, 1.528, and those cells' mean density is 2.461 g/cm³."]}, "run_times": ["melt and quench on the learned potential PET-MAD-S 1.6 (with VASP's single points, to correct its pressure), 6 runs (97 to 103 atoms): 3,568 to 6,726 s each on 4 vCPUs (AMD EPYC, Intel Xeon).", "r²SCAN+rVV10 relaxation in VASP, 6 runs (97 to 103 atoms): 281 to 824 s each on 16 vCPUs (AMD EPYC).", "r²SCAN response to a field in VASP, 4 runs (97 to 103 atoms): 1,480 to 1,674 s each on 16 vCPUs (AMD EPYC, Intel Xeon).", "r²SCAN response to a field in VASP (again, by damped steps, as the Born charges had missed their sum rule) (103 atoms): 1,852 s on 16 vCPUs (AMD EPYC).", "r²SCAN+rVV10 force constants in VASP, 4 runs (97 to 103 atoms): 469 to 859 s each on 16 vCPUs (AMD EPYC, Intel Xeon).", "r²SCAN+rVV10 elastic constants in VASP, 5 runs (97 to 103 atoms): 669 to 1,261 s each on 16 vCPUs (AMD EPYC, Intel Xeon).", "HSE06 levels in VASP, 4 runs (97 to 103 atoms): 132 to 169 s each on 16 vCPUs (AMD EPYC, Intel Xeon).", "r²SCAN optical spectrum in VASP, 4 runs (97 to 103 atoms): 477 to 687 s each on 16 vCPUs (AMD EPYC, Intel Xeon).", "r²SCAN+rVV10 elastic constants in VASP, with no result: 811 s on 16 vCPUs (AMD EPYC)."]}